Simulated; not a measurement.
{"formula": "Ca2CuSn", "space_group": "P4/mmm", "property": "Mössbauer parameters", "of": {"nucleus": "119Sn"}, "method": {"name": "r²SCAN", "program": "dft", "known_error": "In our tests its isomer shifts missed 27 measured ones by 0.12 mm/s on average, and its splittings were typically a quarter off, and too large for tin(II)."}, "notes": ["The parameters are for atoms at rest. Velocities are for the γ ray of 23.87 keV. The splitting has the sign of eQVzz, for the excited level's tabulated quadrupole moment Q of −132 mb (Stone, IAEA, INDC(NDS)-0833, 2021).", "The isomer shift is against CaSnO₃ or SnO₂, from the density at the nucleus by a straight line that is fitted to the measured shifts of 27 sites. How well it ranks similar crystals hasn't been tested.", "Spin–orbit coupling is left out, which can move the gradients at and beside Sn. In our tests it moved some heavy elements' by next to nothing, and Bi's in Bi₂Se₃ by over half."], "values": {"sites": {"Sn": {"isomer_shift_mm_per_s": 2.19, "quadrupole_splitting_mm_per_s": 1.68, "Vzz_1e21_V_per_m2": -20.3, "asymmetry": 0, "Vzz_axis": "along c"}}}, "structure": {"cell": {"a": 3.566, "c": 7.84}, "sites": [["Ca", "2g", 0, 0, 0.2261], ["Cu", "1c", 0.5, 0.5, 0], ["Sn", "1d", 0.5, 0.5, 0.5]], "relaxed_in": "r²SCAN", "starting_structure": "a calculated one from the Alexandria database"}, "ground_state": {"method": "r²SCAN", "program": "dft", "energy_above_hull_meV_per_atom": 215, "magnetic_order": "none"}, "notes_on_the_results": {"notes": ["By Löwdin's projections, Sn's valence shell holds 1.50 s and 3.08 p electrons, of which the p orbital along the axis of Vzz holds 1.24 electrons, and the two across it 0.92 each on average. These counts move charge from anions to cations, so they compare only between sites with like neighbours, and to about 0.03 electron. In our tests such counts followed large changes of a gradient, but not always those of about 10%. In a few test crystals an s electron was worth about +3.6 mm/s of shift, and a p electron −0.4.", "The remaining notes are on the crystal's structure and ground state.", "Another structure of this formula, one built by analogy with a form of Ca₂AgSn, in space group Fm-3m, lies 35 meV per atom below the crystal."]}, "run_times": {"this_property": ["r²SCAN single point with electric field gradients (4 atoms, 9,680 k-points): 14 s on 16 vCPUs (Intel Xeon).", "r²SCAN single point with electric field gradients (4 atoms, 4,046 k-points): 29 s on 4 vCPUs (Intel Xeon).", "r²SCAN single point (4 atoms, 2,028 k-points): 32 s on 4 vCPUs (Intel Xeon).", "Together these used 7.8 vCPU-minutes."]}}